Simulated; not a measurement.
{"formula": "KNaBeF4", "space_group": "P2_1/m", "property": "electric field gradients and quadrupole couplings", "method": {"name": "r²SCAN", "program": "dft", "known_error": "In our tests on 74 crystals, 83 quadrupole couplings of various elements lay typically 10% from the measured ones, and within 25% four times in five, though small ones can be far off."}, "notes": ["The gradients are for atoms at rest. Vzz is the tensor's principal value of largest size. A coupling is the size of eQVzz/h, for the isotope's tabulated quadrupole moment Q (Stone, IAEA, INDC(NDS)-0833, 2021). A site's number counts its element's sites in the structure's order.", "The remaining notes are on the crystal's structure and ground state.", "The gap of a halide in r²SCAN is typically 25 to 35% too narrow, by our tests."], "values": {"sites": {"K": {"Vzz_1e21_V_per_m2": -1.83, "asymmetry": 0.31, "isotope": "39K", "quadrupole_coupling_size_MHz": 2.67, "highest_NQR_line_MHz": 1.36}, "Na": {"Vzz_1e21_V_per_m2": -0.96, "asymmetry": 0.57, "Vzz_axis": "towards a neighbouring F", "isotope": "23Na", "quadrupole_coupling_size_MHz": 2.4, "highest_NQR_line_MHz": 1.26}, "Be": {"Vzz_1e21_V_per_m2": 0.101, "asymmetry": 0.39, "isotope": "9Be", "quadrupole_coupling_size_MHz": 0.129, "highest_NQR_line_MHz": 0.066}, "F1": {"Vzz_1e21_V_per_m2": 4.36, "asymmetry": 0.28}, "F2": {"Vzz_1e21_V_per_m2": 4.84, "asymmetry": 0.04}, "F3": {"Vzz_1e21_V_per_m2": 4.53, "asymmetry": 0.22}}}, "structure": {"cell": {"a": 4.829, "b": 5.434, "c": 7.073, "beta": 105.82}, "sites": [["K", "2e", 0.206, 0.25, 0.1025], ["Na", "2e", 0.8206, 0.25, 0.5078], ["Be", "2e", 0.3833, 0.25, 0.7062], ["F", "2e", 0.3332, 0.25, 0.4789], ["F", "2e", 0.7056, 0.25, 0.8097], ["F", "4f", 0.2309, 0.0178, 0.7545]], "relaxed_in": "r²SCAN", "starting_structure": "a calculated one from the Alexandria database"}, "ground_state": {"method": "r²SCAN", "program": "dft", "energy_above_hull_meV_per_atom": 20, "magnetic_order": "none"}, "run_times": {"this_property": ["r²SCAN single point with electric field gradients (14 atoms, 216 k-points): 17 s on 4 vCPUs (Intel Xeon)."]}}